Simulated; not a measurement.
{"formula": "SrRhSn5", "space_group": "P4/mmm", "property": "orbital make-up of the electronic states", "method": {"name": "r²SCAN, with Löwdin's projections of the states", "program": "our DFT code", "known_error": "In our tests on 61 crystals, our DFT code and VASP agreed within 0.05 eV on a centre and 1 point on a share nine times in ten, but another choice of orbitals often changes a share by 10 to 60% of itself, and typically moves a centre by 0.1 eV, or by 0.3 for an early metal's d and 0.7 for a metal's p."}, "notes": ["Our DFT code projects the states on free atoms' orbitals, made orthogonal by Löwdin's method, and our own script averages over energy, so counts and shares are approximate.", "A shell's centre is the mean energy of the middle 80% of its filled states, over all its element's atoms, and its marks are the means around their 10% and 90% points. Its count includes its share of the bonds, so a formally empty shell has one too.", "Energies are from the Fermi level, and states are counted down to −12 eV, or −17 for Sn 5s and Sn 5p. A shell may have gaps between its marks, so its centre is a mean and needn't be a level. Weight in a distant band can pull a mark far out, and the centre too.", "Densities of states are of both spins, and are converged to about 5%, except beside narrow peaks and in dips. Those at the Fermi level are averaged over about 0.1 eV, so beside a steep edge they take in its tail.", "The rest of the states lies in shells that aren't named, such as most elements' outer s, or in no orbital, as between the atoms. Most metals' empty p shells aren't projected on, so their neighbours' counts and shares take in part of that weight.", "The empty d shell of Sr is projected on for the shares, and not for the counts.", "The d shell of Sr is wide enough to take in part of the neighbours' states, so its weight at the Fermi level can be too high.", "These states are calculated without spin–orbit coupling, which would split Sn 5p.", "The remaining notes are on the crystal's structure and ground state.", "r²SCAN puts grey tin, the reference for Sn, about 0.1 eV per atom too far below white tin, the metal (against the real difference in Mehl et al., arXiv:2010.07168). So a metal's formation energy can be about 0.1 eV too high for each Sn atom, as our fit to measured intermetallics also finds, with a wide scatter. That changes its energy above the hull only where elemental Sn is a competing phase."], "structure": {"cell": {"a": 4.733, "c": 7.864}, "sites": [["Sr", "1a", 0, 0, 0], ["Rh", "1b", 0, 0, 0.5], ["Sn", "1c", 0.5, 0.5, 0], ["Sn", "4i", 0, 0.5, 0.3095]], "relaxed_in": "r²SCAN", "starting_structure": "a calculated one from the Alexandria database"}, "values": {"filled_shells": {"Rh 4d": {"electrons_per_atom": 8.5, "centre_eV": -2.81, "lower_mark_eV": -4.7, "upper_mark_eV": -1.3}, "Sn 5s": {"electrons_per_atom": 1.6, "centre_eV": -7.19, "lower_mark_eV": -9.7, "upper_mark_eV": -2.1}, "Sn 5p": {"electrons_per_atom": 2.6, "centre_eV": -3.13, "lower_mark_eV": -7.6, "upper_mark_eV": -0.7}}, "states_at_the_fermi_level_per_eV_per_atom": 0.28, "mean_states_per_eV_per_atom_in_ranges_from_the_fermi_level": {"−1.5 to 0 eV": 0.47, "−0.3 to 0 eV": 0.28, "0 to 0.3 eV": 0.37, "0 to 1.5 eV": 0.43}, "shares_at_the_fermi_level_percent": {"Sn 5p": 59, "Rh 4d": 17, "Sn 5s": 14, "Sr 4d": 6, "the rest": 4}, "states_at_the_fermi_level_per_eV_per_atom_of_its_element": {"Sr 4d": 0.12, "Rh 4d": 0.33, "Sn 5s": 0.053, "Sn 5p": 0.23}}, "ground_state": {"method": "r²SCAN", "program": "our DFT code", "energy_above_hull_meV_per_atom": 81, "magnetic_order": "none"}, "notes_on_the_results": {"notes": ["Within 1.5 eV of the Fermi level the density of states, per eV and atom and averaged over about 0.1 eV, is highest (0.68) at −0.85 eV. Within 1.5 eV of the Fermi level it is lowest (0.24) at −0.05 eV."]}, "run_times": {"this_property": ["Our DFT code, r²SCAN single point with density of states, 2 runs (7 atoms, 320 k-points, 1,764-point k-mesh for the density of states): 36 to 43 s each on 4 vCPUs (AMD EPYC).", "Of these, the runs added for the analysis of the shells (methods run: r²SCAN) used 2.4 vCPU-minutes.", "Of these, the runs added for the analysis of the Fermi level (methods run: r²SCAN) used 2.9 vCPU-minutes.", "A calculation may also rest on runs that weren't added for it."]}}